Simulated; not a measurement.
{"formula": "CaRh2SiP", "space_group": "I4mm", "property": "orbital make-up of the electronic states", "method": {"name": "r²SCAN, with Löwdin's projections of the states", "program": "our DFT code", "known_error": "In our tests on 61 crystals, our DFT code and VASP agreed within 0.05 eV on a centre and 1 point on a share nine times in ten, but another choice of orbitals often changes a share by 10 to 60% of itself, and typically moves a centre by 0.1 eV, or by 0.3 for an early metal's d and 0.7 for a metal's p."}, "notes": ["Our DFT code projects the states on free atoms' orbitals, made orthogonal by Löwdin's method, and our own script averages over energy, so counts and shares are approximate.", "A shell's centre is the mean energy of the middle 80% of its filled states, over all its element's atoms, and its marks are the means around their 10% and 90% points. Its count includes its share of the bonds, so a formally empty shell has one too.", "Energies are from the Fermi level, and states are counted down to −12 eV, or −17 for Si 3p and P 3p. A shell may have gaps between its marks, so its centre is a mean and needn't be a level. Weight in a distant band can pull a mark far out, and the centre too.", "Densities of states are of both spins, and are converged to about 5%, except beside narrow peaks and in dips. Those at the Fermi level are averaged over about 0.1 eV, so beside a steep edge they take in its tail.", "The rest of the states lies in shells that aren't named, such as most elements' outer s, or in no orbital, as between the atoms. Most metals' empty p shells aren't projected on, so their neighbours' counts and shares take in part of that weight.", "The empty d shell of Ca is projected on for the shares, and not for the counts.", "The d shell of Ca is wide enough to take in part of the neighbours' states, so its weight at the Fermi level can be too high."], "structure": {"cell": {"a": 4.029, "c": 9.894}, "sites": [["Ca", "2a", 0, 0, 0], ["Rh", "4b", 0, 0.5, 0.2465], ["Si", "2a", 0, 0, 0.375], ["P", "2a", 0, 0, 0.6186]], "relaxed_in": "r²SCAN", "starting_structure": "a calculated one from the Open Quantum Materials Database"}, "values": {"filled_shells": {"Rh 4d": {"electrons_per_atom": 8.4, "centre_eV": -3.52, "lower_mark_eV": -5.9, "upper_mark_eV": -1.6}, "Si 3p": {"electrons_per_atom": 2.9, "centre_eV": -4.25, "lower_mark_eV": -7.1, "upper_mark_eV": -1.3}, "P 3p": {"electrons_per_atom": 3.8, "centre_eV": -4.93, "lower_mark_eV": -7.1, "upper_mark_eV": -1.4}}, "states_at_the_fermi_level_per_eV_per_atom": 0.54, "mean_states_per_eV_per_atom_in_ranges_from_the_fermi_level": {"−1.5 to 0 eV": 0.39, "−0.3 to 0 eV": 0.38, "0 to 0.3 eV": 0.55, "0 to 1.5 eV": 0.46}, "shares_at_the_fermi_level_percent": {"Rh 4d": 55, "P 3p": 16, "Ca 3d": 12, "Si 3p": 9, "the rest": 8}, "states_at_the_fermi_level_per_eV_per_atom_of_its_element": {"Ca 3d": 0.32, "Rh 4d": 0.74, "Si 3p": 0.25, "P 3p": 0.43}}, "ground_state": {"method": "r²SCAN", "program": "our DFT code", "energy_above_hull_meV_per_atom": 0, "magnetic_order": "none"}, "notes_on_the_results": {"notes": ["Within 1.5 eV of the Fermi level the density of states, per eV and atom and averaged over about 0.1 eV, is highest (0.69) at +0.10 eV. It stays above half of that from −0.18 to +0.23 eV. Within 1.5 eV of the Fermi level it is lowest (0.28) at +0.30 eV."]}, "run_times": {"this_property": ["Our DFT code, r²SCAN single point with density of states, 2 runs (5 atoms, 10×10×10 k-mesh, 18×18×18 k-mesh for the density of states): 50 to 54 s each on 4 vCPUs (AMD EPYC).", "Of these, the runs added for the analysis of the shells (methods run: r²SCAN) used 3.3 vCPU-minutes.", "Of these, the runs added for the analysis of the Fermi level (methods run: r²SCAN) used 3.6 vCPU-minutes.", "A calculation may also rest on runs that weren't added for it."]}}